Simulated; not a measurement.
{"formula": "Cs2CaCuCl6", "space_group": "I4/mmm", "property": "refractive index and optical absorption", "method": {"name": "r²SCAN+rVV10 by independent particles, moved to HSE06's gap, without excitons, local fields, phonons or spin–orbit coupling", "program": "dft", "known_error": "We have no test on magnets, and in our tests on 54 other crystals with direct gaps over 1.2 eV, it missed the refractive index measured below the gap by 3% on average."}, "notes": ["The onsets share the error of HSE06's gap. In our tests on 44 magnetic insulators of 3d metals, HSE06 missed the measured gap, mostly an edge of absorption, by 0.7 eV on average, and was usually too wide.", "The remaining notes are on the crystal's structure and ground state.", "Without a U, the gap in r²SCAN+rVV10 of a compound with moments on an open d shell can be several times too narrow.", "r²SCAN+rVV10 can choose the wrong magnetic order, or give one to a crystal that really has none."], "caution": "Some of these results are doubtful; see the notes after them.", "values": {"refractive_index_at_long_wavelengths": 1.76, "electronic_permittivity": 3.09, "refractive_index_at_589_nm": 1.81, "refractive_index_at_589_nm_by_polarisation": {"across c": 1.8, "along c": 1.84}, "birefringence_at_long_wavelengths": 0.038, "birefringence_at_589_nm": 0.046, "abbe_number": null, "onset_of_direct_absorption_at_1_per_μm_eV": 2.62, "onset_above_band_gap_eV": 0.1, "onset_of_direct_absorption_at_10_per_μm_eV": 3.32, "direct_absorption_at_589_nm_per_μm": 0, "efficiency_of_an_ideal_solar_cell_0.5_μm_thick_by_direct_absorption_percent": 8.0}, "structure": {"cell": {"a": 7.38, "c": 10.01}, "sites": [["Cs", "4d", 0, 0.5, 0.25], ["Ca", "2a", 0, 0, 0], ["Cu", "2b", 0, 0, 0.5], ["Cl", "4e", 0, 0, 0.2731], ["Cl", "8h", 0.2569, 0.2569, 0]], "relaxed_in": "r²SCAN+rVV10", "starting_structure": "a calculated one from the Alexandria database"}, "ground_state": {"method": "r²SCAN+rVV10", "program": "dft", "energy_above_hull_meV_per_atom": 37, "magnetic_order": "antiferromagnetic"}, "notes_on_the_results": {"notes": ["Every transition is moved up by 1.91 eV, which makes the least direct gap 2.55 eV, as in HSE06. The band gap in HSE06 is 2.52 eV, and without phonons nothing is absorbed between the two.", "The transition across r²SCAN+rVV10's least direct gap is forbidden or nearly so: its Kane energy 2|p|²/m is under 0.01 eV. No transition at that point up to 3.0 eV higher has a mean Kane energy of 1 eV.", "Some polarisation reaches 1 per μm at 2.57 eV, and at 2.68 eV all of them do, a spread of 0.11 eV. By axis, it is first reached at 2.62 eV across c and 2.64 eV along c.", "Up to 10 eV, the mean ε₂, smoothed by 0.1 eV, has peaks of 1.3 at 3.4 eV, 1.4 at 5.6 eV and 3.7 at 9.2 eV.", "The mean index rises by 0.0902 from 656 to 486 nm, for an Abbe number of 9.0, which doesn't count, since the crystal absorbs at or near those wavelengths.", "Sunlight (AM1.5G) offers 5.9 mA/cm² above the band gap of 2.52 eV, of which a film 500 nm thick on a mirror, with no reflection at its front, absorbs 3.9. With only the radiative loss of a perfect absorber with that gap, a film's efficiency would be 8.0%. That is as uncertain as the absorption near the edge.", "The shift exceeds the gap that it corrects, so the strength of the absorption near the edge is uncertain. Where that absorption is strong, the index is uncertain too, even at long wavelengths. In a magnet one shift for all transitions is crude, and those within an ion's own shell, which colour many such crystals, are missing.", "The order of its spins splits polarisations that the given structure makes alike, so the spread of the onsets is unsure, and the birefringence may owe something to that order."]}, "run_times": {"this_property": ["HSE06 single point with band energies (20 atoms, 15 k-points, bands at 7 k-points, spin-polarised): 72 s on 16 vCPUs (Intel Xeon).", "r²SCAN+rVV10 single point with independent-particle optics (20 atoms, 108 k-points, 197 bands, k·p interpolation between the k-points, spin-polarised): 66 s on 16 vCPUs (AMD EPYC).", "r²SCAN+rVV10 single point with independent-particle optics (20 atoms, 108 k-points, 1 k-point for the optics, 41 empty bands, spin-polarised): 1.8 min on 16 vCPUs (Intel Xeon).", "Together these used 65 vCPU-minutes."]}}